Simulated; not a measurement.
{"formula": "BaYAuTe3", "space_group": "P2_1/m", "property": "refractive index and optical absorption", "method": {"name": "r²SCAN+rVV10 by independent particles, moved to HSE06's gap, without excitons, local fields, phonons or spin–orbit coupling", "program": "dft", "known_error": "In our tests on 54 crystals with direct gaps over 1.2 eV, it missed the refractive index measured below the gap by 3% on average, while Abbe numbers were about a quarter too high, and absorption near the edge was often only half the measured."}, "notes": ["If p, d or f levels of Au and Te form a band edge, spin–orbit coupling mixes them, which can brighten a weak or forbidden transition, though not one that parity forbids, and can shrink the spread between polarisations.", "Coordinates of k are in the reciprocal axes of the conventional cell.", "The remaining notes are on the crystal's structure and ground state.", "Without spin–orbit coupling, a narrow gap in r²SCAN+rVV10 of a compound of Sb, Te, Hg or Tl can be too wide as well as too narrow."], "caution": "Some of these results are doubtful; see the notes after them.", "values": {"refractive_index_at_long_wavelengths": 2.92, "electronic_permittivity": 8.5, "refractive_index_at_589_nm": 3.36, "refractive_index_at_589_nm_by_polarisation": {"along b": 3.31, "at 35° from a": 3.31, "at 50° from c": 3.47}, "birefringence_at_long_wavelengths": 0.116, "birefringence_at_589_nm": 0.158, "abbe_number": null, "onset_of_direct_absorption_at_1_per_μm_eV": 1.49, "onset_above_band_gap_eV": 0.59, "onset_of_direct_absorption_at_10_per_μm_eV": 2.57, "direct_absorption_at_589_nm_per_μm": 3.9, "efficiency_of_an_ideal_solar_cell_0.5_μm_thick_by_direct_absorption_percent": 17.7}, "structure": {"cell": {"a": 9.078, "b": 4.457, "c": 10.056, "beta": 105.08}, "sites": [["Ba", "2e", 0.1985, 0.25, 0.256], ["Y", "2e", 0.6796, 0.25, 0.1608], ["Au", "2e", 0.0822, 0.25, 0.5861], ["Te", "2e", 0.0979, 0.25, 0.8697], ["Te", "2e", 0.5565, 0.25, 0.8421], ["Te", "2e", 0.7472, 0.25, 0.4711]], "relaxed_in": "r²SCAN+rVV10", "starting_structure": "a calculated one from the Open Quantum Materials Database"}, "ground_state": {"method": "r²SCAN+rVV10", "program": "dft", "energy_above_hull_meV_per_atom": 18, "magnetic_order": "none"}, "notes_on_the_results": {"notes": ["Every transition is moved up by 0.35 eV, which makes the least direct gap 1.02 eV, as in HSE06. The band gap in HSE06 is 0.90 eV, and without phonons nothing is absorbed between the two.", "The transition across r²SCAN+rVV10's least direct gap, at the zone-boundary point k = (0, 0, 0.5), is weak: its Kane energy 2|p|²/m is 0.06 eV, as a mean over polarisations. The first transition at that point whose mean Kane energy is 1 eV or more lies 0.87 eV higher.", "Direct absorption that is under 1 per μm, but can still matter in a thick piece, begins at the least direct gap of 1.02 eV.", "Some polarisation reaches 1 per μm at 1.25 eV, and at 1.95 eV all of them do, a spread of 0.70 eV. The first polarisation lies along b and the last at 16° from c, 90° apart.", "Up to 8 eV, the mean ε₂, smoothed by 0.1 eV, has a peak of 12 at 3.4 eV.", "Light of 589 nm lies above the direct gap, so the index there is the real part of a complex one, which we haven't tested and which can change fast with the wavelength. The mean index rises by 0.4289 from 656 to 486 nm, for an Abbe number of 5.5, which doesn't count, since the crystal absorbs at or near those wavelengths.", "Sunlight (AM1.5G) offers 52.1 mA/cm² above the band gap of 0.90 eV, of which a film 500 nm thick on a mirror, with no reflection at its front, absorbs 32.0 by direct transitions. With only the radiative loss of a perfect absorber with that gap, a film's efficiency would be 17.7%.", "Spin–orbit coupling, which is left out, narrows the least direct gap by 0.13 eV, and may move the onsets by as much.", "The onsets share the error of HSE06's gap. In our tests on 27 semiconductors to which it gave under 1 eV, HSE06 missed the measured gap by 0.2 eV on average.", "The remaining notes are on the crystal's structure and ground state.", "The crystal's relaxation moved far from the starting structure.", "The crystal lies 18 meV per atom above another structure of this formula, one from Alexandria in space group Cmcm."]}, "run_times": {"this_property": ["HSE06 single point with band energies (12 atoms, 48 k-points, bands at 3 k-points): 38 s on 32 vCPUs (Intel Xeon).", "r²SCAN+rVV10 single point with independent-particle optics (12 atoms, 80 k-points, 176 bands, k·p interpolation between the k-points): 71 s on 16 vCPUs (Intel Xeon).", "r²SCAN+rVV10 single point with independent-particle optics (12 atoms, 80 k-points, 1 k-point for the optics, 40 empty bands): 26 s on 16 vCPUs (Intel Xeon).", "Together these used 46 vCPU-minutes."]}}